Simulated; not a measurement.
{"formula": "FeO", "space_group": "C2/c", "property": "thermal expansion", "method": {"name": "the quasi-harmonic approximation to first order (Grüneisen's relation), by finite displacements in r²SCAN+U", "program": "The DFT code for the forces and stresses, with our own scripts for the phonons and their sums", "known_error": "In our test of r²SCAN on 31 insulators without moments, mostly simple and all bonded in three dimensions, the mean coefficient near 300 K was typically 9% from the measured one, and nine in ten were within 20%, while the seven whose axes were compared, all uniaxial, were typically 1 × 10⁻⁶/K off along an axis and 4 at worst, which a crystal that expands more may exceed."}, "notes": ["The phonons are frozen waves at 14 special wavevectors, in supercells of up to 24 atoms, with the crystal pulled and pushed by up to 0.8%.", "The modes and the stiffness are kept as at 0 K, so above 300 K a real crystal's coefficient usually rises further than these do.", "The full quasi-harmonic approximation, which lets the crystal soften as it swells, tends to overshoot in insulators. Here the full approximation takes each frequency as a straight line in the strain. In our test on seven cubic crystals, a fifth to a third of its rise over the first-order value came from that simplification.", "The listed modes are at the volume of 0 K, and their Grüneisen parameters are for pressure from all sides. A single mode's is less sure than a group's, above all at a low frequency.", "Left out are defects, melting and other changes of phase, and any anharmonicity beyond the modes' shift with strain.", "The spins are held in their order of 0 K at every temperature, so the change of volume as that order is lost, as in Invar, is left out too, as is their heat capacity.", "Heat's excitation of an ion's low-lying d or f levels isn't calculated, so where such levels are unequally filled the axes can be far off.", "A mean coefficient is over the directions, and at one temperature unless a range is named. The bulk moduli are Reuss's bound. Those at 0 and 300 K are the static lattice's at those temperatures' volumes, so they have only the softening that comes from swelling. The modes are grouped by frequency, and their Grüneisen parameters are weighted by heat capacity. Those, the thermal pressures and any compliances are at the volume of 0 K with zero-point motion, and the mean coefficient is the thermal pressure over three times the modulus there.", "Wavevectors q are in the reciprocal axes of the conventional cell.", "The remaining notes are on the crystal's structure and ground state.", "In our tests on oxides, the gap in r²SCAN with a U missed measured ones by 0.5 eV on average, and was about as often too wide as too narrow.", "r²SCAN+U can choose the wrong magnetic order, or give one to a crystal that really has none.", "With a U, an order of the d orbitals can distort a crystal far more than it really does."], "caution": "Some of these results are doubtful; see the notes after them.", "structure": {"cell": {"a": 5.416, "b": 3.06, "c": 5.362, "beta": 112.07}, "sites": [["Fe", "4c", 0.25, 0.25, 0], ["O", "4e", 0, 0.2037, 0.25]], "relaxed_in": "r²SCAN+U (U = 2.5 eV on Fe)", "starting_structure": "a calculated one from the Materials Project"}, "values": {"mean_linear_expansion_at_300_K_1e-6_per_K": 11.0, "expansion_by_axis_at_300_K_1e-6_per_K": {"a": 14.0, "b": 8.2, "c": 12.9}, "principal_expansions_at_300_K_1e-6_per_K": [8.2, 9.9, 15.1], "mean_linear_expansion_by_temperature_1e-6_per_K": {"100 K": 5.0, "200 K": 9.4, "300 K": 11.0, "400 K": 11.8, "500 K": 12.2, "700 K": 12.5, "1000 K": 12.7, "1300 K": null}, "mean_linear_expansion_from_300_to_1000_K_1e-6_per_K": 12.3, "fully_quasi_harmonic_expansion_at_300_K_1e-6_per_K": 11.8, "mean_gruneisen_parameter_at_300_K": 1.51, "mean_frequency_by_half_of_the_modes_cm-1": {"lower": 175, "upper": 392}, "gruneisen_parameter_by_half_of_the_modes": {"lower": 1.5, "upper": 1.5}, "part_of_mean_expansion_by_half_of_the_modes_1e-6_per_K": {"lower": 6.1, "upper": 5.0}, "thermal_pressure_at_300_K_MPa_per_K": 5.1, "zero_point_swelling_percent_of_volume": 0.75, "volume_at_300_K_Å3_per_atom": 10.43, "density_at_300_K_g_per_cm3": 5.72, "static_bulk_modulus_GPa": 159, "bulk_modulus_at_0_K_GPa": 154, "bulk_modulus_at_300_K_GPa": 149, "heat_capacity_at_constant_pressure_at_300_K_J_per_K_mol_atoms": 21.4, "specific_heat_at_300_K_J_per_g_K": 0.595, "calculated_wavevectors": [{"at": "q = (1/3, 0, −1/3)", "percent_of_zone": 7.4, "modes_as_cm-1_and_gruneisen_parameter": [[68, -0.7], [71, -0.4], [137, 3.6], [149, 3.3], [149, 0.7], [256, 1.79], [295, 1.59], [299, 2.9], [360, 1.18], [374, 1.11], [469, 1.39], [517, 0.67]]}, {"at": "q = (1/3, 0, 1/3)", "percent_of_zone": 7.4, "modes_as_cm-1_and_gruneisen_parameter": [[99, 0.0], [112, 3.6], [120, 0.6], [138, 1.9], [207, 2.28], [215, 1.54], [277, 3.92], [287, 1.6], [346, 1.48], [347, 1.78], [487, 0.79], [550, 0.56]]}, {"at": "q = (1/3, 0, 0)", "percent_of_zone": 7.4, "modes_as_cm-1_and_gruneisen_parameter": [[70, 1.6], [75, 2.0], [142, 1.5], [147, 1.6], [166, 2.2], [255, 1.59], [269, 3.24], [298, 1.61], [322, 1.95], [341, 1.4], [503, 0.77], [564, 0.83]]}, {"at": "q = (1, 0, −1/3)", "percent_of_zone": 7.4, "modes_as_cm-1_and_gruneisen_parameter": [[141, 0.2], [145, 1.9], [165, 2.4], [167, 1.1], [224, 1.68], [261, 2.22], [300, 1.45], [300, 1.36], [374, 1.51], [385, 1.87], [444, 0.92], [499, 0.88]]}, {"at": "q = (1, 0, 0)", "percent_of_zone": 3.7, "modes_as_cm-1_and_gruneisen_parameter": [[136, 0.0], [140, -0.1], [144, 3.6], [156, 2.5], [220, 1.34], [265, 2.46], [290, 1.09], [296, 1.63], [385, 1.28], [392, 1.98], [411, 1.11], [518, 0.91]]}, {"at": "q = (0, 1/3, 0)", "percent_of_zone": 7.4, "modes_as_cm-1_and_gruneisen_parameter": [[104, -0.3], [115, 3.0], [163, 2.3], [199, 0.92], [222, 1.54], [230, 0.44], [259, 3.7], [298, 2.55], [369, 1.33], [412, 1.35], [478, 0.87], [545, 0.74]]}, {"at": "q = (0, 1/3, 1/3)", "percent_of_zone": 7.4, "modes_as_cm-1_and_gruneisen_parameter": [[121, 0.8], [135, 1.5], [151, 2.6], [172, 0.07], [230, 2.0], [238, 1.37], [280, 3.11], [301, 2.32], [382, 1.07], [419, 1.23], [476, 0.87], [514, 0.81]]}, {"at": "q = (0, 1/3, 1/3)", "percent_of_zone": 7.4, "modes_as_cm-1_and_gruneisen_parameter": [[121, 0.8], [135, 1.5], [151, 2.6], [172, 0.07], [230, 2.0], [238, 1.37], [280, 3.11], [301, 2.32], [382, 1.06], [419, 1.24], [476, 0.86], [514, 0.81]]}, {"at": "q = (2/3, 1/3, −1/3)", "percent_of_zone": 7.4, "modes_as_cm-1_and_gruneisen_parameter": [[147, 2.2], [161, 1.2], [164, 1.2], [197, 1.21], [215, 0.83], [259, 1.74], [284, 1.64], [339, 2.65], [385, 1.19], [429, 0.99], [453, 1.14], [493, 0.97]]}, {"at": "q = (2/3, 1/3, −2/3)", "percent_of_zone": 7.4, "modes_as_cm-1_and_gruneisen_parameter": [[142, 1.6], [150, 1.3], [169, 2.5], [185, 0.7], [231, 1.11], [271, 1.27], [293, 2.7], [320, 1.89], [363, 1.15], [416, 1.2], [479, 0.98], [491, 1.06]]}, {"at": "q = (2/3, 1/3, 0)", "percent_of_zone": 7.4, "modes_as_cm-1_and_gruneisen_parameter": [[147, 2.1], [167, 1.7], [172, 0.02], [175, 1.06], [235, 1.74], [256, 0.98], [278, 2.97], [334, 2.16], [402, 1.22], [427, 1.01], [463, 1.21], [477, 0.86]]}, {"at": "q = (2/3, 1/3, −1/3)", "percent_of_zone": 7.4, "modes_as_cm-1_and_gruneisen_parameter": [[147, 2.2], [161, 1.2], [164, 1.2], [197, 1.22], [215, 0.83], [259, 1.74], [284, 1.64], [339, 2.64], [385, 1.19], [429, 0.99], [453, 1.14], [493, 0.97]]}, {"at": "q = (2/3, 1/3, 0)", "percent_of_zone": 7.4, "modes_as_cm-1_and_gruneisen_parameter": [[147, 2.1], [167, 1.7], [172, 0.02], [175, 1.06], [235, 1.74], [256, 0.99], [278, 2.98], [334, 2.17], [402, 1.23], [427, 1.01], [463, 1.21], [477, 0.86]]}, {"at": "q = (2/3, 1/3, −2/3)", "percent_of_zone": 7.4, "modes_as_cm-1_and_gruneisen_parameter": [[142, 1.6], [150, 1.3], [169, 2.5], [185, 0.71], [231, 1.11], [271, 1.27], [293, 2.69], [320, 1.89], [363, 1.15], [416, 1.2], [479, 0.98], [491, 1.06]]}]}, "measured": ["Measured on FeO (wustite, Fm-3m): bulk modulus 152.3 GPa.", "Measured on FeO (NaCl type, Fm-3m): bulk modulus 153 GPa.", "Measured on FeO (Fm-3m): density 5.8 g/cm³ (293 K).", "Measured on FeO (Fm-3m): density 5.74 g/cm³.", "Measured on FeO (Fm-3m): heat capacity 49.92 J/(mol K) (298 K).", "Measured on FeO (Fm-3m): heat capacity 48.12 J/(mol K) (298 K).", "Measured on FeO (wustite, Fm-3m): linear thermal expansion coefficient 12 10⁻⁶/K (296 K).", "Measured on FeO (Fm-3m): linear thermal expansion coefficient 12.2 10⁻⁶/K (mean value).", "Measured on FeO (Fm-3m): linear thermal expansion coefficient 12.2 10⁻⁶/K (mean).", "Measured on FeO (Fm-3m): linear thermal expansion coefficient 12.3 10⁻⁶/K (298 K).", "Measured on FeO (Fm-3m): linear thermal expansion coefficient 12.2 10⁻⁶/K (293 to 773 K).", "Measured on FeO (Fm-3m): linear thermal expansion coefficient 12 10⁻⁶/K.", "Measured on FeO (R-3m): volume 10.05 Å³/atom (10 K, diffraction).", "Measured on FeO (R-3m): volume 10.07 Å³/atom (8 K, diffraction)."], "ground_state": {"method": "r²SCAN+U", "program": "dft", "energy_above_hull_meV_per_atom": 10, "magnetic_order": "antiferromagnetic"}, "notes_on_the_results": {"notes": ["As a check, a set that samples the zone more coarsely (4 special wavevectors, in supercells of up to 16 atoms) gives a mean coefficient of 11.0 × 10⁻⁶/K and a mean Grüneisen parameter of 1.51, both at 300 K. In one direction the two sets' coefficients differ by up to 0.4 × 10⁻⁶/K. Both sets were chosen from the lattice alone, since none of the learned potentials could guide the choice.", "By 1300 K its length in one direction has changed by over 1.7%, beyond which this first-order theory isn't trusted. At face value, and if the crystal stays solid, its mean coefficient is 12.8 × 10⁻⁶/K at 1300 K, which isn't counted as a result.", "In the coarser set of wavevectors, the Grüneisen parameters of the groups of modes differ by up to 0.01, and their mean frequencies by up to 1%.", "Modes with a negative Grüneisen parameter cancel under 1% of what the rest adds to the mean coefficient. In the coarser set that share is 1%.", "In so low a symmetry the expansion's principal directions needn't be the cell's axes. That of the lowest coefficient lies at 90° to a, 0° to b and 90° to c, and that of the highest at 27° to a, 90° to b and 41° to c. At the rate that holds at 300 K, β changes by +0.27° for each 1000 K.", "In DFT the crystal has no imaginary mode at the wavevectors that were calculated for these numbers, at the volume that it has at rest. But in the learned potential PET-OMat, which relaxes the structure in place of DFT, the crystal has an imaginary mode of 32i cm⁻¹ at rest or under a slight strain. None of the distortions that DFT tried, which a separate search in learned potentials chose and which were frozen in with nothing relaxed, lowers its energy by as much as 0.3 meV per atom. If it has a very soft mode after all, so few wavevectors miss what that adds.", "A wavevector is listed more than once where its magnetic state makes waves of that name unlike.", "A separate calculation of its harmonic spectrum, by frozen waves, found no imaginary mode at its own wavevectors.", "The remaining notes are on the crystal's structure and ground state.", "The crystal's relaxation began in space group C2/m with 4 atoms in the primitive cell, and didn't keep that symmetry.", "The lowest calculated mixture of competing phases rests on the fitted energy of Fe, with which that metal's compounds are usually off by 0.1 eV for each of its atoms, and seldom by over 0.3. Alloys and other metal-rich compounds of Fe are left out in r²SCAN+U, and one of them might lower the mixture."]}, "run_times": {"this_property": ["The learned potential PET-OMat, relaxation, and quasi-harmonic phonons in supercells (4-atom unit cell): 99 s on 4 vCPUs (AMD EPYC).", "The learned potential PET-OMat, search for soft phonons and shears in small supercells, with nothing relaxed (8-atom unit cell, 33 irreducible q-points): 31 s on 4 vCPUs (AMD EPYC).", "The learned potential PET-MAD, search for soft phonons and shears in small supercells, with nothing relaxed (8-atom unit cell, 33 irreducible q-points): 40 s on 4 vCPUs (AMD EPYC).", "r²SCAN+U single point, 914 runs (spin-polarised): from 5 s (8 atoms, 250 k-points) to 5.0 min (24 atoms, 96 k-points) on 16 vCPUs, summing to 21 h.", "r²SCAN+U single point, 23 runs (8 atoms, 250 k-points, spin-polarised): 27 to 70 s each on 4 vCPUs (Intel Xeon), summing to 14 min.", "Together these used 336 vCPU-hours."]}}